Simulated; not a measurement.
{"formula": "Ba3Sr3InGa2", "space_group": "P-62m", "property": "magnetic ground state among collinear orders", "method": {"name": "r²SCAN", "program": "dft", "known_error": "On metals with no moment on V to Ni or in an f shell in our tests, it told rightly whether a magnet has a net moment or is an antiferromagnet in 4 of 7, gave moments to 7 of 18 that have no magnetic order, and made weak magnets' moments several times too large. Its competing phases and elements may have used any of our builds. Put on one zero, their energies agreed within 0.13 meV per atom in nine of ten, but about one magnetic run in fifty ended in another state."}, "notes": ["The moments are spins alone, and a site's is that within a sphere whose radius is about 0.4 of its atom's shortest bond."], "caution": "Some of these results are doubtful; see the notes after them.", "structure": {"cell": {"a": 8.652, "c": 5.638}, "sites": [["Ba", "3f", 0.4169, 0, 0], ["Sr", "3g", 0.7373, 0, 0.5], ["In", "1a", 0, 0, 0], ["Ga", "2d", "1/3", "2/3", 0.5]], "relaxed_in": "r²SCAN", "starting_structure": "a calculated one from the Alexandria database"}, "values": {"magnetic_order": "antiferromagnetic", "kind_of_order_is_decided_in_this_method": true, "net_moment_μB_per_formula_unit": 0.0, "site_moments_μB": {"Sr": [0.05, -0.05, 0.0], "In": [0.03, -0.03], "Ga": [0.29, -0.29]}, "list_of_orders": [{"order": "the ground state's order (spins opposed in 2/3 of the Ga–Ga pairs at 4.99 Å and none at 5.64 Å)", "energy_meV_per_magnetic_atom": -36}, {"order": "spins opposed in 2/3 of the Ga–Ga pairs at 4.99 Å and all at 5.64 Å", "energy_meV_per_magnetic_atom": -31}, {"order": "spins opposed in 1/3 of the Ga–Ga pairs at 4.99 Å and none at 5.64 Å", "energy_meV_per_magnetic_atom": -14.2}, {"order": "spins opposed in 1/3 of the Ga–Ga pairs at 4.99 Å and all at 5.64 Å", "energy_meV_per_magnetic_atom": -11.4}, {"order": "spins opposed in all of the Ga–Ga pairs at 4.99 Å and all at 5.64 Å", "energy_meV_per_magnetic_atom": -7.2}, {"order": "no moments", "energy_meV_per_magnetic_atom": 0}]}, "ground_state": {"method": "r²SCAN", "program": "dft", "energy_above_hull_meV_per_atom": 41}, "notes_on_the_results": {"notes": ["By their coarse meshes of k-points, the list's energies can be several meV off.", "Spins are opposed in 2/3 of the Ga–Ga pairs at 5.00 Å and in none at 5.64 Å. The spins form alternating (110) layers, 4.3 Å apart. Only some starts reach its moments, and DFT often gives such a metal moments that the real one lacks, so this one's may not be real.", "This is the lowest state found from nine collinear starts. The list's distances and energies, per Ga, are from rougher runs with fewer k-points, on the structure relaxed from parallel spins. With the two compared states relaxed and with the full k-points, this state lies 44 meV per Ga below the state without moments. The list leaves out further states, from −1.9 up.", "In its magnetic order, a distortion strains the crystal by up to 2.0% and shifts atoms by up to 0.08 Å, which is averaged out in the structure that is given."]}}